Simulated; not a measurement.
{"formula": "IrPTe", "space_group": "Pbca", "property": "Seebeck coefficient against doping and temperature", "of": {"carriers": "electrons"}, "method": {"name": "Boltzmann equation at a constant relaxation time, on HSE06's bands with spin–orbit coupling, as our own script fitted them to its levels and r²SCAN's", "program": "The DFT code and BoltzTraP2 26.3.1", "known_error": "In our only tests with gaps over 1 eV in r²SCAN, on three oxides and TiCoSb, whose gaps reach 2.2 eV, it fell short of all 14 measured coefficients, typically by a third. Our checks add no k-points between the lines that a note describes, so a value can occasionally be off by several times what they show, above all where many bands cross near an edge, as in a supercell."}, "notes": ["Each mass is that of one parabolic band with as many electrons and the same conductivity or Seebeck coefficient.", "The values without an axis are for grains of all orientations side by side.", "While one sign of carrier conducts, the coefficient depends on how the relaxation time changes with energy, and not on its length. The second set of values has scattering in proportion to the density of states, which in doped crystals missed measurements by more, nearly always falling short, and sometimes had the wrong sign.", "The highest power factor is sought among the dopings of 10¹⁷ to 10²¹ per cm³ that give the coefficient the carriers' own sign, and leave the Fermi level within 0.5 eV of the gap.", "Doping only moves the Fermi level in the static crystal's bands, which is crude at 10²¹ per cm³. Phonon drag and polarons are left out, and whether the crystal can be so doped or so heated isn't calculated.", "The remaining notes are on the crystal's structure and ground state.", "A real form can lie above another if it is made at high pressure or temperature. DFT can also misrank two forms, as r²SCAN puts rutile above anatase, and hcp Co above bcc."], "caution": "The crystal's structure or ground state is in some doubt; see the notes after the results.", "values": {"net_doping_per_cm3": [1e+18, 1e+19, 1e+20, 1e+21], "seebeck_coefficient_microvolt_per_K": {"300 K": [-476, -281, -112, -35], "600 K": [-571, -374, -188, -68], "900 K": [-633, -436, -245, -100]}, "seebeck_coefficient_with_scattering_by_density_of_states_microvolt_per_K": {"300 K": [-428, -234, -74, 18], "600 K": [-513, -316, -131, 8], "900 K": [-564, -366, -174, -13]}, "seebeck_coefficient_by_axis_microvolt_per_K": {"a": {"300 K": [-480, -285, -115, -21], "600 K": [-571, -374, -186, -59], "900 K": [-629, -432, -240, -96]}, "b": {"300 K": [-475, -280, -112, -34], "600 K": [-572, -375, -191, -68], "900 K": [-637, -439, -249, -105]}, "c": {"300 K": [-476, -281, -112, -39], "600 K": [-570, -373, -188, -71], "900 K": [-633, -435, -245, -98]}}, "conductivity_over_relaxation_time_1e18_per_ohm_m_s": {"300 K": [0.057, 0.56, 5.4, 38], "600 K": [0.052, 0.52, 5.0, 35], "900 K": [0.045, 0.45, 4.3, 31]}, "conductivity_over_relaxation_time_by_axis_1e18_per_ohm_m_s": {"a": {"300 K": [0.032, 0.32, 3.2, 20], "600 K": [0.03, 0.3, 2.9, 18], "900 K": [0.026, 0.26, 2.5, 17]}, "b": {"300 K": [0.037, 0.37, 3.5, 27], "600 K": [0.034, 0.34, 3.3, 24], "900 K": [0.03, 0.3, 2.9, 21]}, "c": {"300 K": [0.1, 1.0, 9.4, 67], "600 K": [0.091, 0.91, 8.7, 62], "900 K": [0.079, 0.79, 7.6, 55]}}, "undoped_seebeck_coefficient_microvolt_per_K": {"900 K": -120}, "undoped_seebeck_coefficient_with_scattering_by_density_of_states_microvolt_per_K": {"900 K": -550}, "undoped_seebeck_coefficient_by_axis_microvolt_per_K": {"a": {"900 K": 90}, "b": {"900 K": 15}, "c": {"900 K": -283}}, "undoped_conductivity_over_relaxation_time_1e18_per_ohm_m_s": {"900 K": 0.00092}, "undoped_conductivity_over_relaxation_time_by_axis_1e18_per_ohm_m_s": {"a": {"900 K": 0.00065}, "b": {"900 K": 0.00069}, "c": {"900 K": 0.0014}}, "undoped_carriers_of_each_sign_per_cm3": {"900 K": 1.2e+16}, "fermi_level_above_the_conduction_band_bottom_eV": {"300 K": [-0.08, -0.01, 0.08, 0.32], "600 K": [-0.21, -0.09, 0.05, 0.3], "900 K": [-0.38, -0.2, 0.0, 0.27]}, "conductivity_mass_in_electron_masses": {"300 K": [0.5, 0.5, 0.52, 0.75], "600 K": [0.54, 0.54, 0.57, 0.81], "900 K": [0.62, 0.63, 0.65, 0.91]}, "seebeck_mass_in_electron_masses": {"300 K": [0.88, 0.88, 0.89, 1.2], "600 K": [0.91, 0.91, 0.93, 1.2], "900 K": [0.98, 0.99, 1.0, 1.2]}, "highest_power_factor_over_relaxation_time_1e10_W_per_m_K2_s": {"300 K": 6.9, "600 K": 19, "900 K": 33}, "doping_at_that_power_factor_per_cm3": {"300 K": 7e+19, "600 K": 2e+20, "900 K": 4e+20}, "seebeck_coefficient_at_that_power_factor_microvolt_per_K": {"300 K": -134, "600 K": -132, "900 K": -141}, "gap_of_these_bands_eV": 1.54}, "structure": {"cell": {"a": 6.069, "b": 6.089, "c": 12.305}, "sites": [["Ir", "8c", 0.0209, 0.174, 0.1418], ["P", "8c", 0.123, 0.5455, 0.1898], ["Te", "8c", 0.1197, 0.2112, 0.9271]], "relaxed_in": "r²SCAN", "starting_structure": "a calculated one from the Materials Project"}, "ground_state": {"method": "r²SCAN", "program": "dft", "energy_above_hull_meV_per_atom": 36, "magnetic_order": "none"}, "notes_on_the_results": {"notes": ["The bands are r²SCAN's, corrected by a fit to HSE06's own levels at 35 k-points. Near the edges the fit misses a point that is left out of it by about 4 meV, on average.", "The bands have a gap of 1.54 eV, against a gap of 1.06 eV in r²SCAN with spin–orbit coupling.", "The sums count the calculated bands' states within 1.2 eV of the band edges, with BoltzTraP2's limit on the Fermi function's argument (fd._FD_XMAX) set to 60. For the second set, our script finds the mean squared velocity at each energy in bins of 0.005 meV, on up to eight randomly shifted k-meshes.", "BoltzTraP2 interpolated the bands from 1,179 k-points that symmetry leaves distinct, and misses further points near the edges by about 1 meV. The crystal's lattice planes lie up to 12.3 Å apart, so each k-point near a band edge was put on a line of 16 across the zone, at right angles to those planes. As a check, the sums were repeated with lines of half as many, and with a Fourier series that is smoother from one line to the next, each time with other random shifts. That changes the given tables of Seebeck coefficients and conductivities by 3% or less, with a coefficient's size taken as at least 86 μV/K and at most 500.", "The undoped values hang on the gap, and the coefficient above all on the assumption that electrons and holes have the same relaxation time. At 900 K they hold only for a perfect crystal, since a real one's defects can outnumber so few carriers. At 300 and 600 K so few carriers cross the gap that they aren't given.", "The remaining notes are on the crystal's structure and ground state.", "Another structure of this formula, one built by analogy with a form of IrAsTe, in space group P2_13, lies 28 meV per atom below the crystal.", "Without spin–orbit coupling, a narrow gap in r²SCAN of a compound of Sb, Te, Hg or Tl can be too wide as well as too narrow."]}, "run_times": {"this_property": ["r²SCAN+SOC single point with band energies, 11 runs (24 atoms, 24 k-points): from 21 s (bands at 5 k-points) to 96 s (bands at 38 k-points) on 16 vCPUs, summing to 10 min.", "Gaussian-process model of a hybrid's correction to the bands, 3 runs: 1 to 2 s each on 4 vCPUs (Intel Xeon), summing to 5 s.", "HSE06+SOC single point with band energies, 5 runs (24 atoms, 8 k-points, bands at 6 k-points, light settings): 2.0 to 3.1 min each on 32 vCPUs, summing to 12 min.", "r²SCAN+SOC single point with band energies, 17 runs (24 atoms, 24 k-points, bands at 51 k-points): 64 s to 2.8 min each on 16 vCPUs (Intel Xeon), summing to 28 min.", "BoltzTraP2, band interpolation and Boltzmann transport, 3 runs (24 atoms, 17 bands): from 9 s (615 irreducible k-points) to 16 s (1,179 irreducible k-points) on 4 vCPUs (AMD EPYC), summing to 40 s.", "Together these used 17 vCPU-hours."]}}